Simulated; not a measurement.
{"formula": "Cu3PSe3S", "space_group": "Cm", "property": "Raman spectrum", "method": {"name": "harmonic modes at Γ, from force constants, Born charges and Raman tensors by perturbation theory in r²SCAN, with Placzek's formula for a powder's areas at 532 nm and 300 K, off resonance", "program": "The DFT code, with our own scripts for the modes, their symmetries and their areas", "known_error": "In our tests on 40 insulators, half of 110 measured Raman lines were met within 1.4%, and nine in ten within 7%."}, "notes": ["Strongest means of largest area. Widths aren't calculated, and a narrow line may stand taller.", "Copper's filled 3d levels lie too high in r²SCAN, which often makes the gap far too narrow, so the electrons' response may be several times too large.", "Stability away from Γ wasn't calculated.", "The remaining notes are on the crystal's structure and ground state.", "r²SCAN puts Cu's and Ag's filled d levels too high, so such a compound's gap is typically 0.6 to 1.1 eV too narrow, and can close."], "caution": "Some of these results are doubtful; see the notes after them.", "values": {"lines_allowed_by_symmetry": 21, "strongest_line_cm-1": null, "strongest_line_percent_of_area": null, "strongest_line_efficiency_1e-9_per_cm_per_sr": null, "total_efficiency_1e-9_per_cm_per_sr": null, "lines": [{"frequency_cm-1": 57, "symmetry": "A″", "area_percent_of_strongest": null, "kinetic_energy_and_motion": "Cu 66%, Se 32%"}, {"frequency_cm-1": 60, "symmetry": "A′", "area_percent_of_strongest": null, "kinetic_energy_and_motion": "Cu 66%, Se 27%"}, {"frequency_cm-1": 75, "symmetry": "A″", "area_percent_of_strongest": null, "kinetic_energy_and_motion": "Cu 74%, Se 22%"}, {"frequency_cm-1": 103, "symmetry": "A′", "area_percent_of_strongest": null, "kinetic_energy_and_motion": "Cu 68%, Se 24%"}, {"frequency_cm-1": 104, "symmetry": "A″", "area_percent_of_strongest": null, "kinetic_energy_and_motion": "Cu 58%, Se 35%"}, {"frequency_cm-1": 107, "symmetry": "A′", "area_percent_of_strongest": null, "kinetic_energy_and_motion": "Cu 72%"}, {"frequency_cm-1": 146, "symmetry": "A″", "area_percent_of_strongest": null, "kinetic_energy_and_motion": "Cu 72%, Se 26%"}, {"frequency_cm-1": 147, "symmetry": "A′", "area_percent_of_strongest": null, "kinetic_energy_and_motion": "Cu 65%, Se 32%"}, {"frequency_cm-1": 166, "symmetry": "A′", "area_percent_of_strongest": null, "kinetic_energy_and_motion": "Cu 55%, Se 41%"}, {"frequency_cm-1": 184, "symmetry": "A′", "area_percent_of_strongest": null, "kinetic_energy_and_motion": "Se 76%, Cu 23%"}, {"frequency_cm-1": 190, "symmetry": "A″", "area_percent_of_strongest": null, "kinetic_energy_and_motion": "Se 75%, Cu 24%"}, {"frequency_cm-1": 192, "symmetry": "A′", "area_percent_of_strongest": null, "kinetic_energy_and_motion": "Se 75%, Cu 23%"}, {"frequency_cm-1": 193, "symmetry": "A″", "area_percent_of_strongest": null, "kinetic_energy_and_motion": "Se 75%, Cu 24%"}, {"frequency_cm-1": 194, "symmetry": "A′", "area_percent_of_strongest": null, "kinetic_energy_and_motion": "Se 68%, Cu 31%"}, {"frequency_cm-1": 212, "symmetry": "A″", "area_percent_of_strongest": null, "kinetic_energy_and_motion": "Se 69%, Cu 28%"}, {"frequency_cm-1": 238, "symmetry": "A′", "area_percent_of_strongest": null, "kinetic_energy_and_motion": "S 44%, Se 30%, P 20%"}, {"frequency_cm-1": 277, "symmetry": "A′", "area_percent_of_strongest": null, "kinetic_energy_and_motion": "S 79%; stretches Cu–S"}, {"frequency_cm-1": 300, "symmetry": "A″", "area_percent_of_strongest": null, "kinetic_energy_and_motion": "S 79%; stretches Cu–S"}, {"frequency_cm-1": 352, "symmetry": "A″", "area_percent_of_strongest": null, "kinetic_energy_and_motion": "P 84%"}, {"frequency_cm-1": 357, "symmetry": "A′", "area_percent_of_strongest": null, "kinetic_energy_and_motion": "P 80%"}, {"frequency_cm-1": 407, "symmetry": "A′", "area_percent_of_strongest": null, "kinetic_energy_and_motion": "P 61%, S 37%; stretches P–S"}], "optical_modes_by_where_symmetry_allows_them": {"Raman and infrared": "12A′ + 9A″"}, "mean_electronic_permittivity": 12.63}, "structure": {"cell": {"a": 7.631, "b": 7.695, "c": 6.525, "beta": 125.21}, "sites": [["Cu", "2a", 0, 0, 0], ["Cu", "4b", 0.0215, 0.2646, 0.5257], ["P", "2a", 0.5215, 0, 0.0083], ["Se", "2a", 0.1551, 0, 0.7593], ["Se", "4b", 0.1388, 0.2603, 0.2568], ["S", "2a", 0.6315, 0, 0.7748]], "relaxed_in": "r²SCAN", "starting_structure": "a calculated one from the Open Quantum Materials Database"}, "ground_state": {"method": "r²SCAN", "program": "dft", "energy_above_hull_meV_per_atom": 11, "magnetic_order": "none"}, "notes_on_the_results": {"notes": ["In r²SCAN the least direct gap is only 0.52 eV, which is too small for us to rely on a response of third order. So the lines' areas are unsettled, and nothing that rests on them counts as a value.", "By the unsettled areas, the line of largest area, at 238 cm⁻¹ and of symmetry A′, has an efficiency of 137254 × 10⁻⁹ per cm and steradian, and 43% of the area of all the transverse lines. Together, they have 321576 in the same unit.", "With a least direct gap of only 0.52 eV in r²SCAN, the Raman strengths are rough, and in our test a gap of 1.2 eV gave ZnO the wrong strongest line. They grow fast as a gap narrows, so any error in the gap shows in them, and a laser of 2.33 eV that is near the real gap, or above it, gives other strengths, by resonance.", "Polar modes are given at their transverse frequencies, with only the Raman area that is scattered within about 15 cm⁻¹ of those. Their longitudinal and oblique waves scatter at other frequencies, up to 421 cm⁻¹, and are left out of the lines, the total and the shares.", "The remaining notes are on the crystal's structure and ground state.", "The crystal lies 11 meV per atom above another structure of this formula, one from our own calculations in space group Pmn2_1."]}, "run_times": {"this_property": ["r²SCAN DFPT Γ-point phonons, permittivity and Born charges with their ground state (8 atoms, 245 k-points, 245-point k-mesh for the density and further k-points of its own for the field's response): 1.9 min on 16 vCPUs (AMD EPYC).", "r²SCAN DFPT Raman tensors and χ⁽²⁾ with their ground state (8 atoms, 100 k-points, 800-point k-mesh for the density and further k-points of its own for the field's response): 26 min on 16 vCPUs (AMD EPYC).", "Together these used 7.5 vCPU-hours."]}}